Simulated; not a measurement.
{"formula": "Ba3As2P", "space_group": "P-62m", "property": "lattice thermal conductivity", "of": {"temperature_K": 600}, "method": {"name": "the phonons' Boltzmann equation with three-phonon, four-phonon and isotope scattering, and wave-like tunnelling between branches, on forces from r²SCAN+rVV10", "program": "The DFT code, phono3py 4.13 and FourPhonon 1.3, with our own scripts for the force constants", "known_error": "In our tests near 300 K, some in PBEsol, crystals that were too anharmonic for this method or had imaginary modes came out at 0.3 to 4 times the measured value."}, "notes": ["As and P are ordered here on sites with like surroundings, over which a real sample may mix them at random. The conductivity is the ordered model's. Scattering by disorder is left out, so the disordered alloy's may be several times lower, above all where it mixes unlike masses.", "An element's sites are numbered in the order in which the structure lists them.", "Wavevectors q are in the reciprocal axes of the conventional cell."], "caution": "Some of these results are doubtful; see the notes after them.", "structure": {"cell": {"a": 8.61, "c": 6.492}, "sites": [["Ba", "3f", 0.2983, 0, 0], ["Ba", "3g", 0.6453, 0, 0.5], ["As", "4h", "1/3", "2/3", 0.1951], ["P", "2e", 0, 0, 0.3267]], "relaxed_in": "r²SCAN+rVV10", "starting_structure": "a calculated one from the Open Quantum Materials Database"}, "values": {"conductivity_W_per_m_K": null}, "ground_state": {"method": "r²SCAN+rVV10", "program": "dft", "energy_above_hull_meV_per_atom": 9, "magnetic_order": "none"}, "notes_on_the_results": {"notes": ["The conductivity isn't settled, since in displacements as large as thermal motion's at 600 K the cubic forces are 32.3% of the harmonic ones, and we trust force constants of the lattice at rest only up to 30%. Its phonons' widths are on average 6.2% of their frequencies. The fitted force constants give no imaginary phonon.", "The solution itself came to 1.30 W/(m K), as a mean over directions. That and the figures below may be far off, and count as no values. In our tests, crystals that were too anharmonic mostly came out at 0.4 to 0.9 times their measured conductivities, but CuI at 4 times. The force constants were fitted to the forces in 90 randomly displaced supercells, with Born charges found by perturbation theory with r²SCAN.", "By direction, the solution came to 1.29 W/(m K) in the plane of a and b, and 1.31 along c.", "The heat capacity is 1.18 MJ/(m³ K). In displacements as large as classical thermal motion's, the cubic forces are 32% of the harmonic ones. The strongest bonds set that figure, which says little of a loosely held atom. Over all the modes, most of which carry little heat, the phonons' widths are on average 6.2% of their frequencies, and would be 2.8% without four-phonon scattering. Four-phonon collisions make 10% of the scattering of those that carry the heat.", "Half of the heat is carried by phonons below 39 cm⁻¹, and nine tenths below 81, in a spectrum that reaches 416 and whose widest gap runs from 221 to 414. Half is carried by free paths of over 13 nm, in modes that hold 1.8% of the heat capacity. Half is carried by phonons that are faster than 1.8 km/s, and half by those that live longer than 6.2 ps. These medians follow whichever modes still carry the heat, so more scattering can raise them.", "By frequency, in steps of 20 cm⁻¹ from zero, the shares of the heat are 23, 30, 24, 13, 5 and 4%, with 2% above 120. By branch, counted from the lowest at each wavevector, the first 6 carry 27, 15, 29, 5, 4 and 3%, and the other 30 together 17%.", "These are the 8 modes with the largest shares of the heat on this mesh of 891 wavevectors, each with its number of equivalent wavevectors, its frequency, speed and lifetime, and their joint share: branch 3 at q = (1/9, 0, 0), ×6, 18 cm⁻¹, 3.5 km/s, 43 ps, 5.6%; branch 1 at q = (1/9, 0, 1/11), ×12, 12 cm⁻¹, 1.8 km/s, 81 ps, 4.8%; branch 3 at q = (0, 0, 1/11), ×2, 17 cm⁻¹, 3.6 km/s, 53 ps, 2.5%; branch 3 at q = (1/9, 0, 1/11), ×12, 26 cm⁻¹, 3.7 km/s, 9.9 ps, 2.5%; branch 1 at q = (1/9, 0, 0), ×6, 9 cm⁻¹, 1.8 km/s, 61 ps, 2.1%; branch 2 at q = (1/9, 0, 1/11), ×12, 14 cm⁻¹, 2.1 km/s, 22 ps, 1.7%; branch 2 at q = (1/9, 0, 0), ×6, 11 cm⁻¹, 2.3 km/s, 31 ps, 1.7%; branch 3 at q = (1/9, 1/9, 0), ×6, 30 cm⁻¹, 3.5 km/s, 17 ps, 1.6%. The modes nearest Γ also stand for the longer waves that the mesh misses, so their shares, and those of the lowest frequencies, depend on the mesh.", "It would be 58% higher without four-phonon scattering, the same with one isotope of each element, and the same by relaxation times, which treat every collision as resisting the flow. The rise without four-phonon scattering is more than those collisions' share suggests, partly since it rests on modes with little other scattering, which are sampled coarsely. Tunnelling between modes gives 11% of it, or 0.15 W/(m K), which is left out of the shares of the heat above. Our own correction for the longest sound waves, which phono3py's mesh samples poorly, gives 9% of the conductivity. In grains of 100 nm, whose walls scatter every phonon, it is 1.04 W/(m K), or 80% as much. That includes 0.15 W/(m K) of tunnelling, which was calculated again with the walls' scattering added to the modes' widths. Of the heat in those grains, tunnelling aside, half is carried below 46 cm⁻¹ and nine tenths below 89, and the lowest three branches carry 64%. With tunnelling, the conductivity within such a grain is 1.03 W/(m K) along a, 1.03 along b and 1.07 along c. Tunnelling isn't calculated again for the mean values without four-phonon scattering and with one isotope of each element, but is held at 0.15 W/(m K).", "By the fitted force constants, the lowest optical mode at Γ is 70 cm⁻¹, with 76% of its kinetic energy on Ba (68% on Ba1) and 24% on As; and the lowest mode of the waves that double the cell, at M, is 41 cm⁻¹, moving the atoms mostly perpendicular to c, with 64% of its kinetic energy on Ba (34% on Ba1 and 30% on Ba2) and 35% on As. A mode can be low because its atoms are heavy, so these shares needn't show which atom is held most loosely.", "At 600 K its phonons are strongly damped. Heat then also shifts their frequencies, which is left out, and can change the value by a third or more.", "A separate calculation of its harmonic spectrum, by frozen waves, found no imaginary mode at its own wavevectors.", "The remaining notes are on the crystal's structure and ground state.", "At its size, the gap in r²SCAN+rVV10 is typically 20 to 40% too narrow, by our tests, and can be under half the real one."]}, "run_times": {"this_property": ["Drawing of randomly displaced supercells: 2 s on 4 vCPUs (AMD EPYC).", "r²SCAN+rVV10 single point, 94 runs: from 7 s (36 atoms, 4 k-points) to 31 s (60 atoms, 9 k-points) on 16 vCPUs, summing to 24 min.", "r²SCAN DFPT permittivity and Born charges with their ground state (12 atoms, 150 k-points, 288-point k-mesh for the density and further k-points of its own for the field's response): 86 s on 16 vCPUs (AMD EPYC).", "phono3py and FourPhonon, phonon Boltzmann transport with three-phonon scattering and randomly sampled four-phonon processes, after a fit of force constants to given forces (12 atoms, 891 three-phonon q-points): 3.7 min on 16 vCPUs (AMD EPYC).", "Together these used 7.8 vCPU-hours."]}}